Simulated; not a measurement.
{"formula": "HfZr2PdCu2Al3", "space_group": "Amm2", "property": "electric field gradients and quadrupole couplings", "method": {"name": "r²SCAN", "program": "our DFT code", "known_error": "In our tests on 74 crystals, 83 quadrupole couplings of various elements lay typically 10% from the measured ones, and within 25% four times in five, though small ones can be far off."}, "notes": ["The gradients are for atoms at rest. Vzz is the tensor's principal value of largest size. A coupling is the size of eQVzz/h, for the isotope's tabulated quadrupole moment Q (Stone, IAEA, INDC(NDS)-0833, 2021). A site's number counts its element's sites in the structure's order.", "Spin–orbit coupling is left out, which can move the gradients at and beside Hf. In our tests it moved some heavy elements' by next to nothing, and Bi's in Bi₂Se₃ by over half.", "The gradient at Pd is what is left of large parts that cancel. In our repeats of gradients over 0.3 × 10²¹ V/m² that passed our other checks, our DFT code's and VASP's sizes differed by over a quarter at 3 of 36 sites of Pd and 12 of 55 of Pt."], "caution": "Some of these results are doubtful; see the notes after them.", "structure": {"cell": {"a": 4.048, "b": 11.318, "c": 6.585}, "sites": [["Hf", "2a", 0, 0, 0], ["Zr", "4d", 0, 0.2115, 0.3662], ["Pd", "2a", 0, 0, 0.5827], ["Cu", "4e", 0.5, 0.1648, 0.0761], ["Al", "2b", 0.5, 0, 0.3284], ["Al", "4e", 0.5, 0.1254, 0.7016]], "relaxed_in": "r²SCAN", "starting_structure": "a calculated one from the Open Quantum Materials Database"}, "values": {"sites": {"Hf": {"Vzz_1e21_V_per_m2": -18.1, "asymmetry": 0.29, "isotope": "177Hf", "quadrupole_coupling_size_MHz": 1471, "highest_NQR_line_MHz": 313}, "Zr": {"Vzz_1e21_V_per_m2": -7.35, "asymmetry": 0.44, "isotope": "91Zr", "quadrupole_coupling_size_MHz": 31.3, "highest_NQR_line_MHz": 9.06}, "Pd": {"Vzz_1e21_V_per_m2": -5.27, "asymmetry": 0.2, "isotope": "105Pd", "quadrupole_coupling_size_MHz": 84.1, "highest_NQR_line_MHz": 25.0}, "Cu": {"Vzz_1e21_V_per_m2": -3.3, "asymmetry": 0.22, "Vzz_axis": "along a", "isotope": "63Cu", "quadrupole_coupling_size_MHz": 17.6, "highest_NQR_line_MHz": 8.85}, "Al1": {"Vzz_1e21_V_per_m2": 0.64, "asymmetry": 0.32, "isotope": "27Al", "quadrupole_coupling_size_MHz": 2.28, "highest_NQR_line_MHz": 0.67}, "Al2": {"Vzz_1e21_V_per_m2": 0.66, "asymmetry": 0.97, "isotope": "27Al", "quadrupole_coupling_size_MHz": 2.33, "highest_NQR_line_MHz": 0.619}}}, "ground_state": {"method": "r²SCAN", "program": "our DFT code", "energy_above_hull_meV_per_atom": 0, "magnetic_order": "none"}, "notes_on_the_results": {"notes": ["By Löwdin's projections, Cu's d orbitals hold 9.62 electrons, and dxy + dx²−y² − (dxz + dyz)/2 − dz² is 0.00, with z along the axis of Vzz. These counts move charge from anions to cations, so they compare only between sites with like neighbours, and to about 0.03 electron. A positive imbalance makes Vzz more positive, but uneven p orbitals, which aren't counted, often outweigh it.", "At Hf, Zr, Pd, Al1 and Al2, a coarser mesh of k-points may change the gradient by up to a quarter, or by 0.04 × 10²¹ V/m² where it is small.", "Where the asymmetry is near 1, Vzz's sign and axis say little."]}, "run_times": {"this_property": ["Our DFT code, r²SCAN single point with electric field gradients, 2 runs (9 atoms): 24 s (1,300 k-points) and 41 s (2,560 k-points) on 16 vCPUs (AMD EPYC).", "Our DFT code, r²SCAN single point (9 atoms, 576 k-points): 54 s on 4 vCPUs (AMD EPYC).", "Together these used 21 vCPU-minutes."]}}